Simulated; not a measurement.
{"formula": "Mg2IrZn2", "space_group": "C2/c", "property": "electric field gradients and quadrupole couplings", "method": {"name": "r²SCAN", "program": "dft", "known_error": "These runs use's own PAW data, which differ from the ground state's."}, "notes": ["The gradients are for atoms at rest. Vzz is the tensor's principal value of largest size. A coupling is the size of eQVzz/h, for the isotope's tabulated quadrupole moment Q (Stone, IAEA, INDC(NDS)-0833, 2021).", "Spin–orbit coupling is left out, which can move the gradients at and beside Ir. In our tests it moved some heavy elements' by next to nothing, and Bi's in Bi₂Se₃ by over half."], "caution": "Some of these results are doubtful; see the notes after them.", "values": {"sites": {"Mg": {"Vzz_1e21_V_per_m2": 2.01, "asymmetry": 0.83, "isotope": "25Mg", "quadrupole_coupling_size_MHz": 9.69, "highest_NQR_line_MHz": 2.64}, "Ir": {"Vzz_1e21_V_per_m2": 8.79, "asymmetry": 0.63, "Vzz_axis": "at 29° to its shortest bond (to Zn)", "isotope": "191Ir", "quadrupole_coupling_size_MHz": 173, "highest_NQR_line_MHz": 92.3}, "Zn": {"Vzz_1e21_V_per_m2": 6.54, "asymmetry": 0.76, "isotope": "67Zn", "quadrupole_coupling_size_MHz": 19.3, "highest_NQR_line_MHz": 5.31}}}, "structure": {"cell": {"a": 9.692, "b": 4.846, "c": 7.053, "beta": 110.46}, "sites": [["Mg", "8f", 0.1957, 0.1362, 0.1424], ["Ir", "4e", 0, 0.8159, 0.25], ["Zn", "8f", 0.081, 0.3298, 0.4404]], "relaxed_in": "r²SCAN", "starting_structure": "a calculated one from the Alexandria database"}, "ground_state": {"method": "r²SCAN", "program": "dft", "energy_above_hull_meV_per_atom": 102, "magnetic_order": "none"}, "notes_on_the_results": {"notes": ["By Löwdin's projections in the DFT code, Ir's d orbitals hold 8.69 electrons, and dxy + dx²−y² − (dxz + dyz)/2 − dz² is 0.00, with z along the axis of Vzz. These counts move charge from anions to cations, so they compare only between sites with like neighbours, and to about 0.03 electron. A positive imbalance makes Vzz more positive, but uneven p orbitals, which aren't counted, often outweigh it.", "The gradient at Ir is less sure than the known error says.", "At Mg and Zn, a coarser mesh of k-points may change the gradient by up to a quarter, or by 0.04 × 10²¹ V/m² where it is small.", "Where the asymmetry is near 1, Vzz's sign and axis say little."]}, "run_times": {"this_property": ["r²SCAN single point with electric field gradients (10 atoms, 2,800 k-points): 77 s on 16 vCPUs (Intel Xeon).", "r²SCAN single point with electric field gradients on a coarser k-mesh as a check (10 atoms, 1,280 k-points): 2.4 min on 4 vCPUs (Intel Xeon).", "r²SCAN single point (10 atoms, 540 k-points): 12 s on 16 vCPUs (AMD EPYC).", "Together these used 33 vCPU-minutes."]}}